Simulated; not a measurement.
{"formula": "Rb6ZnFeO5", "space_group": "Cm", "property": "orbital make-up of the electronic states", "method": {"name": "r²SCAN+U (U = 2.5 eV on Fe), with Löwdin's projections of the states", "program": "our DFT code", "known_error": "In our tests on eleven compounds of Cr to Ni, VASP's U, which acts on other orbitals than our DFT code's, gave the d states 1 to 9 points more of the valence edge, in one made the lowest empty state another band's, and moved the d states' centre up by up to 0.4 eV and the anion's p down by up to 0.6 in the five where those were compared, while another choice of orbitals often changes a share by 10 to 60% of itself."}, "notes": ["Our DFT code projects the states on free atoms' orbitals, made orthogonal by Löwdin's method, and our own script averages over energy, so counts and shares are approximate.", "A shell's centre is the mean energy of the middle 80% of its filled states, over all its element's atoms, and its marks are the means around their 10% and 90% points. Its count includes its share of the bonds, so a formally empty shell has one too.", "What a shell has below the lowest energy that is counted, as in the 2s bands of N, O and F, is left out, so its count can be short.", "In our tests against measurement (in arXiv:1505.05245 and arXiv:2007.11150), r²SCAN put the d states of Zn and Cd 1.6 to 3.2 eV too high.", "Energies are from the valence-band top, and states are counted down to −12 eV, or −17 for Rb 4p and Zn 3d. A shell may have gaps between its marks, so its centre is a mean and needn't be a level. Weight in a distant band can pull a mark far out, and the centre too.", "The U lowers the filled states of the shell that it acts on and raises the empty ones, so these figures depend on its size.", "The shares of the highest filled and the lowest empty state are means over any states that are degenerate with them. Those within 0.3 eV can differ, since a flatter band nearby can outweigh that state.", "These states are calculated without spin–orbit coupling, which would split Rb 4p.", "The remaining notes are on the crystal's structure and ground state.", "In our tests on oxides, the gap in r²SCAN with a U missed measured ones by 0.5 eV on average, and was about as often too wide as too narrow.", "r²SCAN+U can choose the wrong magnetic order, or give one to a crystal that really has none."], "caution": "Some of these results are doubtful; see the notes after them.", "values": {"filled_shells": {"Rb 4p": {"electrons_per_atom": 5.9, "centre_eV": -11.25, "lower_mark_eV": -12.0, "upper_mark_eV": -10.7}, "Zn 3d": {"electrons_per_atom": 9.9, "centre_eV": -5.62, "lower_mark_eV": -5.9, "upper_mark_eV": -3.8}, "Fe 3d": {"electrons_per_atom": 6.1, "centre_eV": -3.28, "lower_mark_eV": -4.9, "upper_mark_eV": -0.2}, "O 2p": {"electrons_per_atom": 5.3, "centre_eV": -1.82, "lower_mark_eV": -4.1, "upper_mark_eV": -0.7}}, "shares_within_0.3_eV_of_the_valence_band_top_percent": {"O 2p": 50, "Fe 3d": 37, "Zn 3d": 1, "the rest": 12}, "shares_within_0.3_eV_of_the_conduction_band_bottom_percent": {"Fe 3d": 8, "O 2p": 7, "Zn 3d": 1, "the rest": 84}, "shares_of_the_highest_filled_state_percent": {"O 2p": 69, "Fe 3d": 24, "Zn 3d": 1, "the rest": 6}, "shares_of_the_lowest_empty_state_percent": {"Fe 3d": 10, "O 2p": 4, "Zn 3d": 1, "the rest": 85}}, "structure": {"cell": {"a": 7.136, "b": 11.894, "c": 6.908, "beta": 93.73}, "sites": [["Rb", "2a", 0, 0, 0], ["Rb", "2a", 0.2913, 0, 0.6476], ["Rb", "4b", 0.1298, 0.2613, 0.326], ["Rb", "4b", 0.1374, 0.2885, 0.8235], ["Zn", "2a", 0.4268, 0, 0.1547], ["Fe", "2a", 0.8293, 0, 0.52], ["O", "2a", 0.5859, 0, 0.3905], ["O", "4b", 0.338, 0.1368, 0.0498], ["O", "4b", 0.4421, 0.3652, 0.6005]], "relaxed_in": "r²SCAN+U (U = 2.5 eV on Fe)", "starting_structure": "a calculated one from the Open Quantum Materials Database"}, "ground_state": {"method": "r²SCAN+U", "program": "our DFT code", "energy_above_hull_meV_per_atom": 5, "magnetic_order": "antiferromagnetic"}, "notes_on_the_results": {"notes": ["The highest energy at which Rb 4p holds most of the states is −10.49 eV, and the next band begins 4.30 eV above that.", "The rest of the states lies in shells that aren't named, such as most elements' outer s, or in no orbital, as between the atoms. At the conduction-band bottom it is so large that the named shells are a poor description. Most metals' empty p shells aren't projected on, so their neighbours' counts and shares take in part of that weight.", "The remaining notes are on the crystal's structure and ground state.", "The electrons with a U may settle in several states, and this is the lowest that a search found in this cell."]}, "run_times": {"this_property": ["Our DFT code, r²SCAN+U single point with density of states (26 atoms, 36 k-points, 324-point k-mesh for the density of states, spin-polarised): 2.4 min on 16 vCPUs (Intel Xeon)."]}}